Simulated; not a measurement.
{"formula": "Ti4CrFe3", "space_group": "P4/mmm", "property": "magnetic ground state among collinear orders", "method": {"name": "r²SCAN", "program": "dft", "known_error": "On metals of V to Ni other than oxides and halides in our tests, it told rightly whether a magnet has a net moment or is an antiferromagnet in 82 of 96, made strong magnets' net moments 14% too large on average, and gave moments to 13 of 22 that have no magnetic order. Its competing phases and elements may have used any of our builds. Put on one zero, their energies agreed within 0.13 meV per atom in nine of ten, but about one magnetic run in fifty ended in another state."}, "notes": ["The moments are spins alone, and a site's is that within a sphere whose radius is about 0.4 of its atom's shortest bond.", "A label such as Ti1 counts that element's sites, in the structure's order.", "r²SCAN puts the magnetic metals Cr, Fe and Co too low in energy beside many of their compounds, so one that has been made can seem unstable, most of all where that element is among its competing phases.", "Plain r²SCAN's moments in the antiferromagnetic metals that we tested were about right where the measured ones are large, but 1 to 2 μB too high where those are about 2 μB or less. Plain r²SCAN also gives moments, small or large, to many metals that have no magnetic order."], "caution": "Some of these results are doubtful; see the notes after them.", "values": {"magnetic_order": "antiferromagnetic", "kind_of_order_is_decided_in_this_method": true, "net_moment_μB_per_formula_unit": 0.0, "site_moments_μB": {"Ti1": [0.28, -0.28], "Ti2": [0.07, -0.07], "Cr": [1.92, -1.92], "Fe2": [0.21, -0.21]}, "list_of_orders": [{"order": "the ground state's order (spins opposed in none of the Cr–Cr pairs at 2.96 Å and all at 12.00 Å)", "energy_meV_per_magnetic_atom": -1.9}, {"order": "parallel spins", "energy_meV_per_magnetic_atom": 0}, {"order": "spins opposed in 1/4 of the Cr–Cr pairs at 2.96 Å and none at 12.00 Å", "energy_meV_per_magnetic_atom": 27}, {"order": "spins opposed in half of the Cr–Cr pairs at 2.96 Å and none at 12.00 Å", "energy_meV_per_magnetic_atom": 104}, {"order": "spins opposed in all of the Cr–Cr pairs at 2.96 Å and all at 12.00 Å", "energy_meV_per_magnetic_atom": 138}]}, "structure": {"cell": {"a": 2.956, "c": 12.007}, "sites": [["Ti", "2g", 0, 0, 0.1335], ["Ti", "2g", 0, 0, 0.3777], ["Cr", "1c", 0.5, 0.5, 0], ["Fe", "1d", 0.5, 0.5, 0.5], ["Fe", "2h", 0.5, 0.5, 0.2567]], "relaxed_in": "r²SCAN", "starting_structure": "a calculated one from the Alexandria database"}, "ground_state": {"method": "r²SCAN", "program": "dft", "energy_above_hull_meV_per_atom": 34}, "notes_on_the_results": {"notes": ["By their coarse meshes of k-points, the list's energies can be several meV off.", "Spins are parallel out to 11.82 Å, and opposed in all of the Cr–Cr pairs at 12.01 Å and in none at 12.19 Å. The spins form alternating (001) layers, 12.0 Å apart.", "This is the lowest state found from 20 collinear starts. The list's distances and energies, per Cr, are from rougher runs with fewer k-points, on the structure relaxed from parallel spins. With the two compared states relaxed and with the full k-points, this state lies 4.7 meV per Cr below parallel spins. The list leaves out further states, from +139 up."]}}